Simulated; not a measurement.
{"defect": "Si in place of In", "passivant": "H", "place": "3.3 Å into the amorphous In₃GaZn₂O₈ from interface 1, amorphous In₃GaZn₂O₈ under amorphous HfO₂", "stack": "amorphous HfO₂ on amorphous In₃GaZn₂O₈", "series": ["H beside an impurity on one In site of amorphous In₃GaZn₂O₈ (at In5) in a stack of amorphous HfO₂ on amorphous In₃GaZn₂O₈, by the impurity"], "model": "The clean cell has 260 atoms and is 11.0 × 11.0 Å in the plane. It repeats 14 Å of amorphous In₃GaZn₂O₈ and 12 Å of amorphous HfO₂, with no vacuum. The periodic stack has 14 Å of amorphous In₃GaZn₂O₈ and 12 Å of amorphous HfO₂, with two abrupt interfaces and no hydrogen. Both glasses were melted and quenched together, with walls to keep their cations from mixing, on the learned potential NEP89, and then annealed on the learned potential PET-MAD, while a restraint kept the layers from polarising along the normal. This one was chosen from 8 that r²SCAN relaxed, by their energies, gaps, built-in fields and odd coordinations. It was quenched as InGaZnO₄, and In then replaced half of the Ga, evenly in depth and on the sites with more neighbours. r²SCAN aged it by keeping whichever of 812 local disturbances lowered it, and relaxed its atoms and its period at a fixed area. The glass rearranged on that replacement, with atoms moving by up to 2.3 Å, so a site may have other neighbours than in the InGaZnO₄ stack. The disorder of so small a cell leaves a built-in field of about 0.4 V/nm in the amorphous In₃GaZn₂O₈, in r²SCAN. It is one model of many possible local structures.", "method": "Plane-wave PAW DFT in our DFT code, with waves that fade out about a cutoff of 510 eV and end at 561, the one k-point (¼, ¼, ¼) and 0.01 eV of Gaussian smearing. The meta-GGA r²SCAN and the screened hybrid HSE06 each relaxed all the atoms, at a fixed lattice. The learned potential PET-MAD, which knows no charge, relaxed 50 starts of the bare defect and 82 with the passivant, and proposed their forms. Rough neutral single points, and then the relaxed states' orbitals, suggested which charges could be stable with the Fermi level between about -0.3 and 2.5 eV on HSE06's scale below. No charge past ±4 was tried, nor past ±2 in a cell that differs from the clean one only by an O atom or an added H. r²SCAN relaxed the likeliest forms, and any that were built by rule, with the charge +1 or 0 when bare and +2 with the passivant. In each charge that the bare defect or the passivated one held, it also relaxed any new form among the lowest two that another learned potential found from those forms and 32 or more distortions. For the bare and the passivated defect that search had two rounds, whose starts and forms are counted together, repeats included. The second had more and other distortions, and handed up to twice as many forms to r²SCAN. HSE06 relaxed the lowest of them, and further starts. Each charge's lowest state was then solved again with a free spin and a search for lower electronic states. A charge counts only if it stays at the defect, and its periodic images are removed by this study's own solution of Komsa and Pasquarello's model for layered dielectrics. The single points are only of the charges that HSE06 holds. So small a cell can't show a shallow level. A layer's band edges are calculated apart, in the same functional on a k-mesh, and lined up by the potential at its inner atoms. They are the bulk material's, and lack a thin layer's confinement, though a monolayer's are those of the lone sheet. A crystal's have r²SCAN's shift from spin–orbit coupling, which nothing else has, and a glass's lie in the tails of its bands. No energy has vibrations or temperature.", "known_errors": "Against 10 measured activation energies of H₂'s reaction with dangling bonds and of the H's loss, with zero-point terms, HSE06 was 0.35 eV off on average (16% of their size). That missed our marks, but beat predicting no change between like cases. The others' mean misses were: HISS 0.36 eV (17%), r²SCAN 0.39 eV (18%). At the Si and Ge of a channel, its barriers counted from H₂ in the gas were on average 0.33 eV too low (21%), and its energies to free an H atom 0.48 eV too high (18%). Some of the measured barriers count from H₂ dissolved in the oxide, which could move that first error by 0.1 eV (6%) either way. Those are all in Si, SiGe, SiC or SiO₂, and no other material's, passivant's or step's energy was checked. r²SCAN's anharmonic X–H stretches were on average 2.6% from 12 measured ones, some of them on free surfaces. That failed our check, as it did no better between like cases than predicting no change. Against 10 measured levels of dangling bonds at Si and SiC under SiO₂, HSE06 was 0.58 eV off on average (28% of the gap). That failed our check, as it did no better between like cases than predicting no change. On Si its +1/0 levels were on average 0.31 eV too low (28%), and its 0/−1 levels 0.13 eV too high (12%). On SiC those of a C adatom over a second-layer C, which may not be the measured centre, were 2.01 eV too high (62%). Against 46 measured levels of main-group defects in bulk crystals, placed in the middle of such stacks' channels, HSE06 gave a value for 43, and was 0.13 eV off on average (7% of the gap). That missed our marks, but beat predicting no change between like cases. Against 24 measured levels of transition metals placed likewise, HSE06 was 0.18 eV off on average (13% of the gap). That passed our check. Against 9 measured levels in insulators, which are less surely assigned, HSE06 gave a value for 7, and was 0.54 eV off on average (8% of the insulator's calculated gap), mostly too low. That missed our marks, but beat predicting no change between like cases. Against 36 measured valence offsets at insulators, HSE06 was 0.73 eV off on average (36% of their size), mostly too low. That missed our marks, but beat predicting no change between like cases. HSE06's isotropic hyperfine couplings were a median of 22% from 9 measured ones. That missed our marks, but beat predicting no change between like cases. A 4×4 k-mesh moved r²SCAN's formation energies of seven defects by up to 0.03 eV (about 1%) in a stack on Si that is 12 Å wide, and a Si vacancy's by 0.18 eV (about 5%) in one of 11 Å. The search for forms had one round unless the method says two, and it can miss a lower one, above all in a glass. After one round, a harder search put some charge over 0.1 eV lower in r²SCAN in 18 of 70 random defects, by 0.55 eV on average (19% of those formation energies) and up to 1.3. After two, a third round did so in 8 of 50 others, by 0.47 eV on average (23% of those formation energies) and up to 1.0. A state with fewer than two unpaired electrons had our DFT code's light search for lower electronic states, and its standard one lowered none of 180 such states. In 139 defects, VASP's r²SCAN levels on the same structures differed by 0.02 eV on average (0.8% of the first layer's HSE06 gap). In 73 cases drawn at random, a wider search from another seed found a passivated form over 0.1 eV lower in r²SCAN for 21, by up to 3.44 eV (74% of its binding energy). In 69 cases, VASP's r²SCAN binding energy on the same structures differed by 0.03 eV on average (0.5%).", "notes": ["The lone interstitial: In HSE06's charge +1 it brings the new bonds Zn49–O99 and O123–H261. In charge −1 the atoms ended in different forms in HSE06 and r²SCAN, so part of their difference is one of structure.", "Bare: None of the other charges that were tried gave HSE06 a deep level in that range. This cell can't show a shallow level.", "With the passivant: No other charge was run, as no form had an orbital at the defect that could take one in that range. This cell can't show a shallow level."], "conventions": "Edges, levels and orbitals count from each functional's own valence edge of amorphous In₃GaZn₂O₈, where that layer comes nearest to the bare defect, though a lone interstitial inside that layer counts from the edge at its own place. A built-in field makes that edge vary with depth, which moves any energy that changes the charge. A binding energy is what it takes to remove the passivant, and a reaction energy is negative where passivation gives energy off. An energy at an edge or at mid-gap has the Fermi level there in amorphous In₃GaZn₂O₈, and each defect in its lowest held charge. Atoms keep their numbers in the clean stack, added ones follow those, and z runs across the layers. Each near atom is at its periodic image nearest the defect, so a bond may cross the cell's edge. An IAO charge is an atom's charge in our DFT code's intrinsic atomic orbitals.", "band_edges_eV": {"HSE06": {"amorphous In₃GaZn₂O₈": {"valence": 0.0, "conduction": 2.26}, "amorphous HfO₂": {"valence": -0.28, "conduction": 5.27}}, "HISS": {"amorphous In₃GaZn₂O₈": {"valence": 0.0, "conduction": 3.19}, "amorphous HfO₂": {"valence": -0.33, "conduction": 6.03}}, "TASK": {"amorphous In₃GaZn₂O₈": {"valence": 0.0, "conduction": 2.07}, "amorphous HfO₂": {"valence": -0.45, "conduction": 4.86}}, "r²SCAN": {"amorphous In₃GaZn₂O₈": {"valence": 0.0, "conduction": 1.18}, "amorphous HfO₂": {"valence": -0.38, "conduction": 4.06}}}, "binding_energy_eV": {"against a free H atom": {"at the valence edge": {"HSE06": 5.03, "HISS": 5.61, "r²SCAN": 4.18}, "at mid-gap": {"HSE06": 3.9, "HISS": 4.02, "r²SCAN": 3.59}, "at the conduction edge": {"HSE06": 2.77, "HISS": 2.43, "r²SCAN": 3.0}}, "against interstitial H, as found at one place 6.3 Å into the amorphous In₃GaZn₂O₈": {"at the valence edge, where HSE06 gives that the charge +1": {"HSE06": -0.09, "r²SCAN": 0.04}, "at mid-gap, where HSE06 gives that the charge +1": {"HSE06": -0.09, "r²SCAN": 0.04}, "at the conduction edge, where HSE06 gives that the charge +1": {"HSE06": -0.09, "r²SCAN": 0.04}}}, "reaction_energy_at_mid-gap_eV": {"exchanging atoms with H₂ molecules": {"HSE06": -1.64, "HISS": -1.76, "r²SCAN": -1.26}}, "effect on the gap of amorphous In₃GaZn₂O₈": {"bare, it has the charge +1 across the gap, as a fixed charge or an ionised donor; with the passivant, it has the charge +2 across the gap, as a fixed charge or an ionised donor": ["HSE06", "HISS", "r²SCAN"]}, "lowest_held_charges_as_the_Fermi_level_rises_through_that_gap": {"bare": {"HSE06": ["+1"], "HISS": ["+1"], "TASK": ["+1"], "r²SCAN": ["+1"]}, "passivated": {"HSE06": ["+2"], "HISS": ["+2"], "r²SCAN": ["+2"]}}, "charge_transition_levels_eV": {"bare": "No deep level was found.", "passivated": "No deep level was found."}, "agreement_of_the_functionals": {"spread_of_the_binding_energy_at_mid-gap": "0.43 eV, or 11% of HSE06's binding energy", "all_give_the_reaction_with_the_elements_one_sign": true, "all_give_one_effect_on_the_gap": true}, "bare_at_mid-gap_in_HSE06": [{"charge": "+1", "net_spin_moment_mu_B": 0, "atoms": [{"atom": "Si261", "bonds_angstrom": {"O250": 1.61, "O105": 1.634, "O249": 1.659, "O191": 1.682}, "bond_angles_degrees": [98.3, 100.7, 103.2, 115.4, 118.5, 120.0], "iao_charge": 1.71}, {"atom": "In26", "bonds_angstrom": {"O251": 2.024, "O95": 2.033, "O227": 2.147, "O105": 2.193, "O211": 2.276}, "iao_charge": 1.2, "iao_charge_in_the_clean_stack": 1.19}, {"atom": "O191", "bonds_angstrom": {"Si261": 1.682, "Ga11": 1.877, "Zn41": 2.14}, "bond_angles_degrees": [104.6, 122.7, 130.2], "iao_charge": -0.92, "iao_charge_in_the_clean_stack": -0.92}, {"atom": "Zn42", "bonds_angstrom": {"O235": 1.965, "O260": 2.006, "O112": 2.09, "O218": 2.11}, "bond_angles_degrees": [75.2, 87.3, 91.8, 105.7, 129.8, 160.8], "iao_charge": 1.53, "iao_charge_in_the_clean_stack": 1.53}, {"atom": "O249", "bonds_angstrom": {"Si261": 1.659, "In2": 2.23, "In3": 2.24}, "bond_angles_degrees": [98.6, 99.3, 118.4], "iao_charge": -0.89, "iao_charge_in_the_clean_stack": -0.91}], "new_bonds_angstrom": {"O105–Si261": 1.63, "Hf144–O195": 2.4, "O191–Si261": 1.68, "O249–Si261": 1.66, "O250–Si261": 1.61}, "broken_bonds_angstrom": {"In26–O191": 2.68, "Zn42–O249": 2.34}, "largest_move_of_a_host_atom_angstrom": {"within 5 Å": 0.71, "beyond": 0.27}, "included_correction_for_periodic_images_eV": 0.07}], "passivated_in_HSE06": [{"charge": "+2", "net_spin_moment_mu_B": 0, "atoms": [{"atom": "Si261", "bonds_angstrom": {"O250": 1.618, "O218": 1.623, "O195": 1.66, "O249": 1.662}, "bond_angles_degrees": [101.3, 105.5, 106.0, 108.9, 113.8, 120.6], "iao_charge": 1.69}, {"atom": "H262", "bonds_angstrom": {"O105": 0.97}, "iao_charge": 0.4}, {"atom": "In3", "bonds_angstrom": {"O80": 2.061, "O101": 2.102, "O188": 2.126, "O105": 2.158, "O78": 2.272}, "iao_charge": 1.19, "iao_charge_in_the_clean_stack": 1.16}, {"atom": "O249", "bonds_angstrom": {"Si261": 1.662, "Zn42": 2.02, "In2": 2.175}, "bond_angles_degrees": [93.1, 117.2, 130.7], "iao_charge": -0.99, "iao_charge_in_the_clean_stack": -0.91}, {"atom": "In9", "bonds_angstrom": {"O132": 2.097, "O260": 2.122, "O65": 2.137, "O83": 2.236, "O121": 2.287, "O250": 2.32}, "iao_charge": 1.18, "iao_charge_in_the_clean_stack": 1.18}, {"atom": "O218", "bonds_angstrom": {"Si261": 1.623, "Ga20": 2.165, "In15": 2.173}, "bond_angles_degrees": [102.4, 112.5, 144.8], "iao_charge": -0.87, "iao_charge_in_the_clean_stack": -0.91}, {"atom": "In15", "bonds_angstrom": {"O237": 2.027, "O182": 2.062, "O109": 2.126, "O82": 2.145, "O218": 2.173}, "iao_charge": 1.1, "iao_charge_in_the_clean_stack": 1.16}, {"atom": "O195", "bonds_angstrom": {"Si261": 1.66, "In2": 2.225, "Hf143": 2.309}, "bond_angles_degrees": [91.4, 125.5, 142.7], "iao_charge": -0.88, "iao_charge_in_the_clean_stack": -0.85}], "new_bonds_angstrom": {"In3–O78": 2.27, "In15–O109": 2.13, "In21–O251": 2.45, "In33–O82": 2.49, "O105–H262": 0.97, "O195–Si261": 1.66, "O218–Si261": 1.62, "O249–Si261": 1.66, "O250–Si261": 1.62}, "broken_bonds_angstrom": {"In3–O249": 2.9, "In9–O218": 3.12, "In15–O195": 3.21, "Zn42–O218": 3.25, "O109–Hf147": 3.09}, "largest_move_of_a_host_atom_angstrom": {"within 5 Å": 1.33, "beyond": 0.67}, "included_correction_for_periodic_images_eV": 0.24, "near_atoms_angstrom": {"O249": [-1.07, -0.98, 0.02], "Si261": [-0.95, 0.25, 1.12], "H262": [0.95, -0.25, -1.12], "O250": [0.15, 1.37, 0.73], "O105": [1.65, -0.91, -0.96], "O260": [-0.65, 0.76, -2.3], "Zn42": [-2.03, -0.58, -1.71], "O195": [-0.82, -0.59, 2.55], "O218": [-2.38, 1.02, 1.09], "In9": [-0.73, 2.5, -1.09], "O191": [2.09, -0.62, 2.04], "In3": [0.89, -2.93, -0.89], "In2": [-1.47, -2.48, 1.55], "In26": [3.33, -0.34, 0.38], "O78": [0.55, -3.13, 1.35], "O121": [1.49, 2.99, -0.87], "O83": [-2.92, 2.34, -1.49], "Zn47": [3.04, -1.34, -2.46], "O132": [-1.17, 4.05, 0.25], "O101": [0.3, -3.06, -2.9], "Ga20": [-4.08, 1.53, -0.14], "O211": [4.05, 0.21, -1.73], "O182": [-1.29, 1.43, 4.18], "O188": [2.86, -3.22, -1.65], "In15": [-3.0, 1.7, 3.06], "O65": [-0.75, 3.99, -2.62], "Hf143": [-0.44, -0.34, 4.81], "O80": [0.48, -4.93, -0.64], "O82": [-4.23, 2.63, 1.57], "O237": [-4.26, 0.15, 3.39], "O109": [-3.32, 3.04, 4.68]}}], "hydrogen's_vibrations_in_r²SCAN": {"charge": "+2", "stretches_with_only_that_bond's_atoms_moving_per_cm": [{"bond": "O105–H262", "length_angstrom": 0.977, "with_H": {"harmonic": 3526, "anharmonic_fundamental": 3297}, "with_D": {"harmonic": 2567, "anharmonic_fundamental": 2446}}], "harmonic_modes_of_its_H_with_all_other_atoms_held_per_cm": [692, 909, 3422], "their_zero_point_energy_eV": {"H": 0.311, "D": 0.22}}, "higher_forms_with_the_passivant": {"charge +2": {"r²SCAN": [{"eV_higher": 0.25, "net_spin_moment_mu_B": 0, "new_bonds_angstrom": {"In15–O109": 2.13, "In21–O251": 2.39, "In33–O82": 2.38, "O195–Si261": 1.66, "O218–Si261": 1.63, "O249–Si261": 1.66, "O250–Si261": 1.62, "O260–H262": 1.01}, "broken_bonds_angstrom": {"In3–O249": 2.94, "In15–O195": 3.24, "In26–O227": 2.61, "Zn42–O218": 3.27, "O109–Hf147": 3.03}}, {"eV_higher": 0.32, "net_spin_moment_mu_B": 0, "new_bonds_angstrom": {"O105–Si261": 1.64, "Hf144–O195": 2.39, "O191–Si261": 1.68, "O218–H262": 0.98, "O249–Si261": 1.65, "O250–Si261": 1.61}, "broken_bonds_angstrom": {"In26–O191": 2.62, "Zn42–O218": 2.8, "Zn42–O249": 2.95, "Hf170–O229": 2.85}}, {"eV_higher": 0.42, "net_spin_moment_mu_B": 0, "new_bonds_angstrom": {"O105–Si261": 1.64, "Hf144–O195": 2.47, "O191–Si261": 1.68, "O249–Si261": 1.67, "O250–Si261": 1.62, "O260–H262": 0.98}, "broken_bonds_angstrom": {"In3–O105": 2.55, "Hf170–O229": 2.87}}, {"eV_higher": 0.45, "net_spin_moment_mu_B": 0, "new_bonds_angstrom": {"O105–Si261": 1.63, "Hf144–O195": 2.47, "O191–Si261": 1.69, "O249–Si261": 1.66, "O250–Si261": 1.62, "O251–H262": 1.06}, "broken_bonds_angstrom": {"In3–O105": 2.58, "In26–O191": 2.6, "Zn42–O249": 2.37}}, {"eV_higher": 0.63, "net_spin_moment_mu_B": 0, "new_bonds_angstrom": {"O105–Si261": 1.64, "O121–H262": 0.97, "Hf144–O195": 2.43, "O191–Si261": 1.69, "O249–Si261": 1.66, "O250–Si261": 1.62}, "broken_bonds_angstrom": {"In9–O121": 2.89, "In26–O191": 2.6}}, {"eV_higher": 0.72, "net_spin_moment_mu_B": 0, "new_bonds_angstrom": {"In15–O109": 2.18, "In21–O251": 2.33, "In26–O188": 2.33, "In29–O105": 2.45, "O105–H262": 0.98, "O195–Si261": 1.66, "O218–Si261": 1.62, "O249–Si261": 1.71, "O250–Si261": 1.62}, "broken_bonds_angstrom": {"In3–O105": 3.31, "In15–O195": 3.19, "In21–O237": 2.6, "In26–O227": 2.68, "Zn42–O218": 3.08, "Zn45–O188": 3.24, "O109–Hf147": 3.01}}, {"eV_higher": 0.79, "net_spin_moment_mu_B": 0, "new_bonds_angstrom": {"O105–H262": 0.98, "O191–Si261": 1.69, "O195–Si261": 1.68, "O249–Si261": 1.67, "O250–Si261": 1.61}}, {"eV_higher": 0.9, "net_spin_moment_mu_B": 0, "new_bonds_angstrom": {"Zn47–O119": 2.2, "O105–Si261": 1.84, "O105–H262": 0.98, "O191–Si261": 1.73, "O195–Si261": 1.8, "O249–Si261": 1.75, "O250–Si261": 1.65}, "broken_bonds_angstrom": {"In3–O105": 2.75, "Zn45–O188": 2.53, "Zn47–O105": 2.73}}, {"eV_higher": 2.36, "net_spin_moment_mu_B": 0, "new_bonds_angstrom": {"O105–Si261": 1.61, "Hf144–O195": 2.63, "O191–Si261": 1.8, "O191–H262": 0.98, "O249–Si261": 1.64, "O250–Si261": 1.6}, "broken_bonds_angstrom": {"In3–O105": 2.65, "In26–O191": 2.93, "Zn41–O191": 2.48, "Zn42–O249": 2.48, "Hf170–O229": 2.91}}]}}, "run_times": ["r²SCAN relaxation in our DFT code, 52 runs (260 to 261 atoms): 127 to 913 s each on 16 vCPUs (AMD EPYC, Intel Xeon).", "search of the defect's forms with the learned potential PET-MAD, 6 runs (260 to 261 atoms): 283 to 602 s each on 16 vCPUs (AMD EPYC, Intel Xeon).", "r²SCAN single point with a search for lower states in our DFT code, 6 runs (260 to 261 atoms): 194 to 427 s each on 32 vCPUs (AMD EPYC, Intel Xeon).", "r²SCAN rough single points on the proposed forms in our DFT code, 16 runs (260 to 261 atoms): 95 to 350 s each on 16 vCPUs (AMD EPYC, Intel Xeon).", "relaxations with a learned potential, and not DFT, 11 runs (260 to 261 atoms): 9 to 17 s each on one shared H100.", "HSE06 relaxation in our DFT code, 9 runs (260 to 261 atoms): 23 to 49 s each on one H200.", "HSE06 single point with a search for lower states in our DFT code (260 atoms): 1,199 s on 32 vCPUs (AMD EPYC).", "HSE06 single point with a search for lower states in our DFT code, 4 runs (260 to 261 atoms): 56 to 66 s each on one H200.", "HISS single point with a search for lower states in our DFT code, 2 runs (260 to 261 atoms): 78 to 80 s each on one H200.", "HISS single point with a search for lower states in our DFT code (260 atoms): 1,479 s on 32 vCPUs (AMD EPYC).", "TASK single point with a search for lower states in our DFT code, 2 runs (260 atoms): 177 to 420 s each on 32 vCPUs (AMD EPYC, Intel Xeon).", "r²SCAN relaxation in our DFT code, 4 runs (261 atoms): 18 to 27 s each on one H100.", "r²SCAN displacements of hydrogen in our DFT code (261 atoms): 804 s on 16 vCPUs (Intel Xeon).", "HSE06 relaxation in our DFT code (261 atoms): 25 s on one H100.", "HSE06 single point with a search for lower states in our DFT code (261 atoms): 71 s on one H100."]}